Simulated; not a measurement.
{"formula": "MgF2", "space_group": "P4_2/mnm", "property": "point defect", "of": {"defect": "Ho on Mg's site"}, "method": {"name": "HSE06 supercell at one k-point, with the atoms relaxed from where r²SCAN left them after a search in PBEsol, and corrected for its size, with r²SCAN's changes of energy in a larger supercell of 192 atoms, with the 4f electrons of Ho held in the core, as many as Ho³⁺ has", "program": "VASP 6.6.1, with our DFT code for the band gap and the permittivities, and pydefect 0.10.1 for the correction", "known_error": "This sort of defect wasn't checked systematically, but donors' levels deeper than 0.1 eV were 0.3 eV from measured ones on average, and anion vacancies' 0.5 eV; any level at which the 4f shell of Ho gains or loses an electron is missing, and so is any charge that needs one; those tests had no larger supercell and no relaxation in the hybrid."}, "notes": ["Charges from +1 to −1 were calculated, in a supercell of 78 atoms whose images lie 9.7 Å apart. There, at one mean-value k-point, away from Γ, VASP relaxed eight defect structures with PBEsol, and then, with r²SCAN, the best at each charge that the defect held. A relaxation stops, often at its first step in the second functional, once it is predicted to gain under 4 meV more in the first or 8 meV in the second, and that gain is counted. One that runs out of steps may have up to 50 meV left. The size correction (after Kumagai and Oba) uses a static permittivity of 4.6 to 5.4 by axis.", "The 4f electrons of Ho are held in the core, so any band edge, level or trapping that they would bring is left out.", "Only the nearest neighbours are listed, so longer bonds may be left out.", "The remaining notes are on the crystal's structure and ground state.", "The gap of a halide in r²SCAN is typically 25 to 35% too narrow, by our tests."], "caution": "Some of these results are doubtful; see the notes after them.", "values": {"host_band_gap_eV": 9.47, "stable_charges": [1, 0], "further_charges_may_be_stable": true, "transition_levels": [{"charges": "+1/0", "above_valence_band_eV": null, "below_conduction_band_eV": null}]}, "structure": {"cell": {"a": 4.622, "c": 3.046}, "sites": [["Mg", "2a", 0, 0, 0], ["F", "4f", 0.3029, 0.3029, 0]], "relaxed_in": "r²SCAN", "starting_structure": "a measured one from the Crystallography Open Database"}, "ground_state": {"method": "r²SCAN", "program": "our DFT code", "energy_above_hull_meV_per_atom": 0, "magnetic_order": "none"}, "notes_on_the_results": {"notes": ["VASP then relaxed the perfect cell and four of the defect's structures in HSE06, on the same lattice. The perfect cell's atoms hardly moved. The valence-band top is the perfect cell's highest level, moved by r²SCAN's step from its k-point to the true top, and the gap of 9.5 eV is HSE06's by our DFT code.", "With r²SCAN, VASP also relaxed the states that are stable or nearly so in a larger supercell, of 192 atoms whose images lie 13.1 Å apart, and corrected them likewise. That changed their energies by +0.04 eV at +1 and −0.02 eV at 0. HSE06 wasn't run in that cell, and its energies at those charges are given the same changes.", "As the Fermi level rises through the gap, the defect's charge goes from +1 to 0. (+1/0) isn't settled: at a charge of 0, the study in r²SCAN, with self-interaction taken out, traps its electron, and the hybrid binds it less than that study does, and by under 0.6 eV if at all, starting from a structure from that study. Whatever that state's energy, the charges +1 and −1 cross 9.19 eV above the valence-band top and 0.28 eV below the conduction-band bottom, so the donor level is at least that deep. It isn't known whether the defect can turn negative.", "Counting from the valence-band top, the study from r²SCAN's energies, in the same gap, has (+1/0) at 7.50 eV. That study's energy at a charge of 0 isn't plain r²SCAN's, whose self-interaction tends to spread a carrier. The trapped electron's energy is taken from its orbital, as calculated in the same structure without that carrier. Not all of that study's levels are settled.", "At a charge of +1, it has 6 F at 2.12 to 2.15 Å, where Mg had 6 F at 1.99 Å.", "At a charge of −1 it can rearrange, but the best such structure that was found misses being stable by 0.03 eV where it comes nearest: it has 6 F at 2.14 to 2.32 Å, where Mg had 6 F at 1.99 Å, and lies 0.4 Å off the site, and one F atom has moved 0.9 Å away from the defect's site.", "The defect's own relaxation in HSE06 gained 0.02 eV at +1 and 0.52 eV at −1. With self-interaction taken out, the study in r²SCAN traps an electron 1.98 eV from the conduction-band bottom, at a charge of 0. Methods can differ by half an eV or more on such a carrier, even on one structure.", "These further numbers aren't settled. A state at a charge of 0 isn't counted, since a carrier is bound less than in r²SCAN with its self-interaction taken out. If it is counted, then by HSE06's own states, at +1, 0 and −1, (+1/0) lies 0.60 eV below the conduction-band bottom.", "No starting structure put a second electron into the first one's distortion, so a state with two may lie lower than any here, which would deepen its level or add one.", "HSE06 often makes so wide a gap too narrow, by a few tenths of an eV or, in the widest, by over 2 eV, so levels may lie further from one edge or both than is given, and one just inside the true gap may be missed."]}, "run_times": {"this_property": ["Our DFT code, r²SCAN single point (6 atoms, 128 k-points): 5 s on 4 vCPUs (Intel Xeon).", "Our DFT code, HSE06 single point with band energies (6 atoms, 108 k-points, bands at 3 k-points): 8 s on 16 vCPUs (Intel Xeon).", "Our DFT code, r²SCAN single point with band energies (6 atoms, 490 k-points, bands at 4 k-points): 4 s on 4 vCPUs (AMD EPYC 9R45).", "Our DFT code, r²SCAN DFPT Γ-point phonons, permittivity and Born charges with their ground state (6 atoms, 128 k-points, 128-point k-mesh for the density and further k-points of its own for the field's response): 30 s on 4 vCPUs (Intel Xeon).", "pydefect, finite-size charge corrections, 18 runs: 2 to 4 s each on 4 vCPUs (AMD EPYC), summing to 51 s.", "Its runs, timed or not, include those on the perfect crystal, and the semilocal search for the defect's structures."]}}